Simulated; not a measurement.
{"title": "H₂O breaking the last Si–O back bond of (*O)Si(OH)₃, with a second H₂O as the proton's relay, on amorphous SiO₂ with 1.4 free OH per nm² (after 2 H₂O), at site 1", "sort": "cleavage of the last back bond", "process": "chemical etching, by neutral molecules or atoms in a vacuum, with no ions, light or solvent", "equation": "(*O)Si(OH)₃ + H₂O(g) + H₂O(g) → *OH + H₂O(g) + Si(OH)₄(g)", "notation": "A star marks an atom that is bound to the rest of the solid, a dot a dangling bond, and (g) one molecule or atom in the gas.", "surface": "amorphous SiO₂ with 1.4 free OH per nm². The surface had already been through (*O)₃Si(OH) + H₂O(g) → (*O)₂Si(OH)₂ + *OH. Then came (*O)₂Si(OH)₂ + H₂O(g) → (*O)Si(OH)₃ + *OH. Each earlier step gave the lowest such product that a search found, whatever its barrier. The values are those of this slab's site 1 alone, and a glass's other sites can differ widely, even with the same formula.", "molecules": ["H₂O, water"], "series": [{"series": "A molecule breaks one of a surface atom's bonds (the etchant: H₂O; the surface: amorphous SiO₂ with 1.4 free OH per nm²; the site: 1; the bond: to *O (a back bond); the atom's end groups: (OH)₃; the atom's bonds to the solid: 1; the earlier steps: 2 × H₂O)", "what_changes": "the proton's relay", "here": "H₂O"}, {"series": "A molecule breaks one of a surface atom's bonds (the etchant: H₂O; the proton's relay: H₂O; the atom's end groups: (OH)₃; the atom's bonds to the solid: 1; the earlier steps: 2 × H₂O; the kind of bond: one to the solid)", "what_changes": "the surface and its site", "here": "amorphous SiO₂ with 1.4 free OH per nm²; site 1; (*O)Si(OH)₃; bond to *O (a back bond)"}, {"series": "A molecule breaks one of a surface atom's bonds (the etchant: H₂O; the proton's relay: H₂O; the surface: amorphous SiO₂ with 1.4 free OH per nm²; the site: 1; the atom's end groups at first: (OH); the kind of bond: one to the solid; the earlier steps' gas: H₂O)", "what_changes": "the number of earlier steps on that atom", "here": "2, (*O)Si(OH)₃, bond to *O (a back bond)"}], "method": {"slab": "The slab was cut from a glass that the learned potential PET-MAD-S 1.6 quenched from the melt, and that r²SCAN+rVV10 relaxed to zero stress. Its lower part is held, and the cut bonds there are capped with H or OH. That potential chose which silanols to condense, and annealed the top, and r²SCAN+rVV10 then chose among several forms. For this record DFT relaxed all but the 34 held atoms of the slab's 101 (Si₂₉H₁₂O₆₀), in a periodic cell of 12.05 by 12.04 Å at 91° (1.45 nm²) that is 27.5 Å high. The cell's sides and the held atoms' places were set beforehand, with our DFT code, another plane-wave PAW code.", "dft": "Plane-wave PAW DFT in VASP 6.6.1, with a cutoff of 500 eV, the Γ point alone, Gaussian smearing of 0.01 eV and a dipole correction. Each gas is one molecule in a box, at the same cutoff. The PAW datasets are VASP's H_GW, O_GW_new and Si, whose projectors are applied in real space on slabs. Structures were converged on r²SCAN+rVV10's own forces, to 0.03 eV/Å unless a doubt says otherwise, by our optimiser, in which a learned potential only chooses the next point. Each energy is then a single point from a fresh start, with its total moment held at a whole number. Where a closed shell on a slab had orbitals that polarise easily, or a narrow gap, a start with opposed moments was tried too, and a triplet if that won, if the gap was narrow or, in r²SCAN+rVV10, if one atom had filled and empty levels close together. A molecule with a small gap was tried at other total moments. Other methods began from r²SCAN+rVV10's moments, and on a slab kept an open shell's total. The lowest state is given, and that search can miss a lower one. The values in HSE06-D3(BJ), rev-vdW-DF2 and RPBE are such single points on r²SCAN+rVV10's structures, and not those methods' own minima or saddles. RPBE has no dispersion term, so can put a state that dispersion binds, as it does a large adsorbed molecule, far too high. Short launches in RPBE start each run, seed its spins, and print the charges of r²SCAN+rVV10's orbitals, which they then hold still. Their energies and forces, of which VASP can warn, aren't used. HSE06's exact exchange is on VASP's coarser grid (PRECFOCK = Fast), which by an estimate puts about 1% of such cases off by 0.02 to 0.05 eV, or over 10% of a small value.", "search": "Paths were searched with the potential PET-MAD (PET-MAD-S 1.6, learned from r²SCAN without spin), with D3(BJ) added. From 1 choice of reacting atoms it relaxed 208 poses with the bonds half made, tried to climb from 29 of them to saddles, and drove the bonds from 16 other starts, and found 39 paths, repeats included. 7 of the lowest paths were then tried in DFT. The record gives one that runs downhill from the gas if there is one, and otherwise the lowest, preferring those without side reactions. Each saddle has a negative curvature in DFT, and was followed down on both sides. A lower path, or another reaction altogether, may exist. Any barrier between the gas and the path's start wasn't searched for in DFT. Beside those counts, a second search from 37 new starts, with another learned potential, offered DFT two further paths. The lowest product was also sought by a second search, from new starts. Adsorbed forms were then sought again, by 236 relaxations on PET-MAD, this time also keeping those in which a proton passes to a base. DFT relaxed none of the new forms.", "clusters": "A value “on a cluster” is the slab's in HSE06-D3(BJ), plus the named method's less HSE06-D3(BJ)'s on H10O6Si2, which is cut from each structure around the reacting atoms, with H on its 3 cut bonds. A gas is its own cluster. Those runs are PySCF's, all-electron and scalar-relativistic (X2C), with density fitting and no counterpoise correction. The functionals are in x2c-TZVPPall with added diffuse functions, and the VV10 and rVV10 terms are evaluated on densities that were converged without them. CCSD(T) is on restricted Hartree–Fock orbitals in x2c-TZVPPall, with a frozen core, and without the empty natural orbitals that MP2 and HSE06 hardly fill. MP2 adds those orbitals and the step to x2c-QZVPPall with diffuse functions, without extrapolating. Whatever the cluster leaves out, such as most of a molecule's binding by dispersion, stays the hybrid's. As a test of the cut, the change from r²SCAN+rVV10 to HSE06-D3(BJ) in the barrier differs by 0.05 eV between cluster and slab, or 4% of that value. In six steps of deposition, ωB97M-V's values on a cluster lay a mean 0.07 eV (6%) from its values on the whole slab in our DFT code, mostly binding more, and 0.19 eV (25%) for one adsorption.", "zero_point_terms": "They are harmonic, from the vibrations of 15 atoms at and around the reacting bonds, with all the others held. DFT's are from central differences of 0.03 Å, which soften the turning of an X–H, so that a free H₂'s or HF's reads up to about 200i cm⁻¹. "}, "known_errors": ["Where 17 saddles from the same search were set against experiments, mostly for small molecules on silicon and metals, r²SCAN+rVV10's energy from the gas was off by 0.38 eV on average (70% of their mean size), and too low in 16. Against seven measured activation energies of eliminations from silanes, halodisilanes and germanes in the gas, r²SCAN+rVV10 with zero-point terms was off by 0.18 eV on average (8%), and missed our mark on the changes between like reactions (0.28 eV off, or about 100% of their mean size). On those molecules ωB97M-V (7%) and CCSD(T) (5%) met our marks. The highest step of one atom's removal didn't predict the measured activation energies of eight whole etches of Si and SiO₂, and missed our mark. Three of those, all by halogens or their atoms, had a stage for which no path to a stable product was found, and the other five were off by 0.8 eV on average (about 80%). These checks, and any counts of repeated searches, are from calculations in our DFT code, another code. The quickest 26 of 28 steps that were searched afresh in both codes had the same sort of outcome, though in one a search found only a part of the path. Their r²SCAN+rVV10 barriers and other energies differed by a mean 0.018 eV (under 2%), and by at most 0.05 eV but for two reaction energies (0.13 and 0.28 eV), whose searches probably found different products. The other 2 weren't compared.", "In a random 44 steps with a whole barrier, a harder search from another seed moved that by a mean 0.04 eV (3%), and lowered no highest saddle by over 0.05 eV, but in two it found only a barrier 0.3 or 0.5 eV (5 or 48%) higher. Of eight with a partial or stray path, it lowered one by 1.05 eV (75% of those barriers' mean). Of 11 with no barrier, it gave a saddle in one. ", "Energies are electronic ones, extrapolated to no smearing, with no zero-point, thermal or entropy terms and no spin–orbit coupling. They hold for this slab and coverage, and the slab's size wasn't varied for this case.", "A lower adsorbed form may still lie nearby. ", "A surface that earlier steps prepared may not be in its lowest form. "], "doubts": ["This is one patch of 1.5 nm² of one glass, whose sites differ from each other and from other patches'. It has strained small rings, and hollows about 5 Å deep. Its two silanols are a vicinal pair, with no hydrogen bond. One top Si is strongly flattened, and may be unusually reactive.", "Some of these results are doubtful; see the notes after them."], "reacting_bonds": {"mechanism_searched": "The reacting Si atom gains OH, and the O atom from which it parts gains H. The proton goes by way of a second H₂O, which takes it and gives up one of its own.", "site_and_mechanism": "by a relay", "bonds_to_form": ["Si79–O102", "O105–H103", "O70–H106"], "bonds_to_break": ["O102–H103", "O105–H106", "Si79–O70"]}, "outcome": "One saddle was found on the path. The step's largest rise is from the adsorbed complex to the products apart. ", "values": [{"quantity": "barrier", "definition": "The energy of the saddle less that of the adsorbed complex. The path itself starts 0.96 eV above the latter, and no barrier between those two was calculated.", "eV": {"r²SCAN+rVV10": 1.09, "CCSD(T) on a cluster": 1.3, "HSE06-D3(BJ)": 1.16, "rev-vdW-DF2": 1.07, "RPBE": 1.11, "ωB97M-V on a cluster": 1.24}, "agreement": "The slab's 3 methods with dispersion span 0.09 eV, or 8% of r²SCAN+rVV10's value.", "zero_point_term_to_add_eV": {"r²SCAN+rVV10": -0.06}}, {"quantity": "saddle's energy from the gas", "definition": "The energy of the saddle less that of the reactants apart. It's negative where the saddle lies below the gas's level.", "eV": {"r²SCAN+rVV10": -0.24, "CCSD(T) on a cluster": 0.19, "HSE06-D3(BJ)": 0.01, "rev-vdW-DF2": -0.12, "RPBE": 0.79, "ωB97M-V on a cluster": 0.08}, "agreement": "The slab's 3 methods with dispersion lie on both sides of zero, and span 0.25 eV, or 104% of r²SCAN+rVV10's value. RPBE, without dispersion, has the opposite sign to r²SCAN+rVV10. CCSD(T) on a cluster has the opposite sign to r²SCAN+rVV10. ωB97M-V on a cluster has the opposite sign to r²SCAN+rVV10.", "zero_point_term_to_add_eV": {"r²SCAN+rVV10": 0.18}}, {"quantity": "reverse barrier", "definition": "The energy of the saddle less that of the path's end.", "eV": {"r²SCAN+rVV10": 0.69, "CCSD(T) on a cluster": 0.86, "HSE06-D3(BJ)": 0.79, "rev-vdW-DF2": 0.66, "RPBE": 0.86, "ωB97M-V on a cluster": 0.82}, "agreement": "The slab's 3 methods with dispersion span 0.13 eV, or 19% of r²SCAN+rVV10's value.", "zero_point_term_to_add_eV": {"r²SCAN+rVV10": -0.04}}, {"quantity": "largest rise", "definition": "Each method's own largest rise from one state to a later one, between the reactants and the products, among the states that it calculated. In r²SCAN+rVV10 it's from the adsorbed complex to the products apart.", "eV": {"r²SCAN+rVV10": 2.28, "CCSD(T) on a cluster": 2.07, "HSE06-D3(BJ)": 2.09, "rev-vdW-DF2": 2.06, "RPBE": 1.11, "ωB97M-V on a cluster": 2.09}, "agreement": "The slab's 3 methods with dispersion span 0.22 eV, or 10% of r²SCAN+rVV10's value.", "zero_point_term_to_add_eV": {"r²SCAN+rVV10": -0.23}}, {"quantity": "adsorption energy", "definition": "The energy of the adsorbed complex less that of the reactants apart. It's negative where the gas binds, before it reacts. Only places near the reacting sites were searched.", "eV": {"r²SCAN+rVV10": -1.33, "CCSD(T) on a cluster": -1.11, "HSE06-D3(BJ)": -1.16, "rev-vdW-DF2": -1.19, "RPBE": -0.32, "ωB97M-V on a cluster": -1.16}, "agreement": "The slab's 3 methods with dispersion agree on the sign, and span 0.17 eV, or 13% of r²SCAN+rVV10's value. RPBE, without dispersion, has the same sign as r²SCAN+rVV10.", "zero_point_term_to_add_eV": {"r²SCAN+rVV10": 0.25}}, {"quantity": "reaction energy", "definition": "The energy of the products apart less that of the reactants apart. It's negative where the step releases energy. The surface after was relaxed from this path's end, and may not be in its lowest form.", "eV": {"CCSD(T) on a cluster": 0.96, "HSE06-D3(BJ)": 0.93, "rev-vdW-DF2": 0.87, "RPBE": 0.04, "ωB97M-V on a cluster": 0.94}, "zero_point_term_to_add_eV": {"r²SCAN+rVV10": 0.01}}, {"quantity": "reaction energy before anything leaves", "definition": "The energy of the path's end less that of the reactants apart.", "eV": {"r²SCAN+rVV10": -0.93, "CCSD(T) on a cluster": -0.67, "HSE06-D3(BJ)": -0.79, "rev-vdW-DF2": -0.78, "RPBE": -0.07, "ωB97M-V on a cluster": -0.73}, "agreement": "The slab's 3 methods with dispersion agree on the sign, and span 0.15 eV, or 16% of r²SCAN+rVV10's value. RPBE, without dispersion, has the same sign as r²SCAN+rVV10.", "zero_point_term_to_add_eV": {"r²SCAN+rVV10": 0.23}}, {"quantity": "desorption energy of what leaves", "definition": "The energy of the products apart less that of the path's end. It includes the surface's relaxation afterwards, and no barrier to it was searched for.", "eV": {"r²SCAN+rVV10": 1.88, "CCSD(T) on a cluster": 1.63, "HSE06-D3(BJ)": 1.72, "rev-vdW-DF2": 1.66, "RPBE": 0.11, "ωB97M-V on a cluster": 1.67}, "agreement": "The slab's 3 methods with dispersion agree on the sign, and span 0.22 eV, or 12% of r²SCAN+rVV10's value. RPBE, without dispersion, has the same sign as r²SCAN+rVV10.", "zero_point_term_to_add_eV": {"r²SCAN+rVV10": -0.21}}], "rate_constants": {"about": "log₁₀ of rates in s⁻¹ over one saddle at one site, by harmonic transition-state theory. Each takes its method's energies, and r²SCAN+rVV10's quantum vibrations of the atoms that the zero-point terms cover, with those under 50 cm⁻¹ raised to that. The spread is that of the methods with dispersion. It isn't the whole error, since tunnelling, other paths, anharmonic motion and the other atoms' entropy are left out. None is given where a barrier is too low for the theory, or from a molecule that the method binds by under 3kT. They haven't been checked against measurements, and aren't rates of growth or etching.", "tables": [{"of": "From the adsorbed complex over the saddle. The molecule can desorb instead, so this doesn't rank gases by how readily they react. The products lie above this saddle, so the whole step can be far slower.", "rates": [{"celsius": 25, "log10_per_second": {"r²SCAN+rVV10": -5.1, "CCSD(T) on a cluster": -8.7, "HSE06-D3(BJ)": -6.4, "rev-vdW-DF2": -4.8, "RPBE": null, "ωB97M-V on a cluster": -7.7}, "spread_in_decades": 3.9}, {"celsius": 250, "log10_per_second": {"r²SCAN+rVV10": 2.1, "CCSD(T) on a cluster": 0.1, "HSE06-D3(BJ)": 1.4, "rev-vdW-DF2": 2.3, "RPBE": null, "ωB97M-V on a cluster": 0.6}, "spread_in_decades": 2.2}, {"celsius": 600, "log10_per_second": {"r²SCAN+rVV10": 5.9, "CCSD(T) on a cluster": 4.7, "HSE06-D3(BJ)": 5.4, "rev-vdW-DF2": 6.0, "RPBE": null, "ωB97M-V on a cluster": 5.0}, "spread_in_decades": 1.3}]}, {"of": "Backwards from the path's end over the saddle. The molecule can desorb instead, so this doesn't rank gases by how readily they react.", "rates": [{"celsius": 25, "log10_per_second": {"r²SCAN+rVV10": 0.7, "CCSD(T) on a cluster": -2.1, "HSE06-D3(BJ)": -1.0, "rev-vdW-DF2": 1.1, "RPBE": null, "ωB97M-V on a cluster": -1.4}, "spread_in_decades": 3.2}, {"celsius": 250, "log10_per_second": {"r²SCAN+rVV10": 5.2, "CCSD(T) on a cluster": 3.6, "HSE06-D3(BJ)": 4.2, "rev-vdW-DF2": 5.5, "RPBE": null, "ωB97M-V on a cluster": 4.0}, "spread_in_decades": 1.9}, {"celsius": 600, "log10_per_second": {"r²SCAN+rVV10": 7.6, "CCSD(T) on a cluster": 6.6, "HSE06-D3(BJ)": 7.0, "rev-vdW-DF2": 7.7, "RPBE": null, "ωB97M-V on a cluster": 6.8}, "spread_in_decades": 1.1}]}]}, "notes": ["A separate search over sites and conformers found no product of this equation alone that lies more than 0.05 eV below this path's."], "states": {"about": "All of these are r²SCAN+rVV10's, unless a key names another method. An atom's number is its place in the cell, and a bonded neighbour is any atom within about 1.3 times the sum of the covalent radii, which at a saddle can be a mere contact. Energies count from the surface before the step, with any arriving gas far away. An imaginary wavenumber is from DFT's curvature along a direction that the optimiser's model gave, so its size is roughly a lower limit. Stiff vibrations are the harmonic ones above 1300 cm⁻¹, of the atoms around the reacting bonds alone. A slab's gap and edges are those of the whole thin slab at its k-points, surface states and underside included, so they aren't the material's own. Where a molecule has no bound empty level, its LUMO is a state of its box. The dipole is the whole cell's, and is positive where its positive end is on top. Bader's charges are from VASP's smooth valence density, in basins that critic2 found, and in tests lay up to 0.23 e from those of our DFT code (about 6% of Si's, and 10% of H's). ", "in_order": [{"state": "the surface before the step", "is": "a minimum", "lengths_Å": {"Si79–O70": 1.64}, "stiff_vibrations_per_cm": [3614, 3695, 3864], "bonded_neighbours_Å": {"O70": "Si72 1.61, Si79 1.64", "Si79": "O99 1.62, O96 1.62, O94 1.63, O70 1.64"}, "bader_charges_e": {"O70": -1.63, "Si79": 3.23}, "gap_eV": {"r²SCAN+rVV10": 5.63, "HSE06-D3(BJ)": 6.78}, "band_edges_from_the_vacuum_eV": {"r²SCAN+rVV10": {"highest_filled": -7.96, "lowest_empty": -2.33}, "HSE06-D3(BJ)": {"highest_filled": -8.89, "lowest_empty": -2.11}}, "dipole_e_Å": -0.84, "angles_deg": {"Si79–O70–Si72": 136}}, {"state": "the first arriving gas", "is": "a molecule of H₂O", "lengths_Å": {"O102–H103": 0.96}, "stiff_vibrations_per_cm": [1629, 3778, 3882], "bonded_neighbours_Å": {"O102": "H103 0.96, H104 0.96", "H103": "O102 0.96"}, "bader_charges_e": {"O102": -1.25, "H103": 0.62}, "homo_lumo_gap_eV": {"r²SCAN+rVV10": 7.19, "HSE06-D3(BJ)": 7.95}}, {"state": "the second arriving gas", "is": "a molecule of H₂O", "lengths_Å": {"O105–H106": 0.96}, "stiff_vibrations_per_cm": [1629, 3778, 3882], "bonded_neighbours_Å": {"O105": "H106 0.96, H107 0.96", "H106": "O105 0.96"}, "bader_charges_e": {"O105": -1.25, "H106": 0.62}, "homo_lumo_gap_eV": {"r²SCAN+rVV10": 7.19, "HSE06-D3(BJ)": 7.95}}, {"state": "the adsorbed complex", "is": "a minimum off the path, the lowest that was found with the gas whole, which may lie at another site", "energy_eV": -1.33, "lengths_Å": {"O105–H103": 2.05, "O102–H103": 0.97, "O105–H106": 0.97, "O102–H97": 1.7, "O105–H100": 1.77}, "bonded_neighbours_Å": {"H97": "O80 0.99", "H100": "O68 0.98", "O102": "H104 0.97, H103 0.97", "H103": "O102 0.97", "O105": "H106 0.97, H107 0.97", "H106": "O105 0.97"}, "bader_charges_e": {"H97": 0.71, "H100": 0.7, "O102": -1.31, "H103": 0.68, "O105": -1.35, "H106": 0.67, "sum over the atoms from the gas": 0.03}, "gap_eV": {"r²SCAN+rVV10": 5.76, "HSE06-D3(BJ)": 6.93}, "dipole_e_Å": -0.83}, {"state": "the path's start", "is": "a minimum", "energy_eV": -0.37, "lengths_Å": {"Si79–O102": 1.82, "O105–H103": 1.51, "O70–H106": 1.89, "O102–H103": 1.03, "O105–H106": 0.98, "Si79–O70": 1.75}}, {"state": "the saddle", "is": "a saddle", "energy_eV": -0.24, "lengths_Å": {"Si79–O102": 1.73, "O105–H103": 1.13, "O70–H106": 1.39, "O102–H103": 1.29, "O105–H106": 1.08, "Si79–O70": 1.85}, "angles_deg": {"H103–O102–Si79": 120, "O70–Si79–O102": 84, "O102–H103–O105": 155, "H106–O105–H103": 87, "O105–H106–O70": 155, "Si79–O70–H106": 114}, "imaginary_wavenumber_per_cm": 531, "bonded_neighbours_Å": {"O70": "Si72 1.62, Si79 1.85", "Si79": "O94 1.65, O99 1.66, O96 1.72, O102 1.73, O70 1.85", "O102": "H104 0.96, Si79 1.73", "H103": "O105 1.13", "O105": "H107 0.97, H106 1.08, H103 1.13", "H106": "O105 1.08"}, "bader_charges_e": {"O70": -1.57, "Si79": 3.24, "O102": -1.41, "H103": 0.68, "O105": -1.3, "H106": 0.68}, "gap_eV": {"r²SCAN+rVV10": 5.58, "HSE06-D3(BJ)": 6.7}, "dipole_e_Å": -0.27}, {"state": "the path's end", "is": "a minimum", "energy_eV": -0.93, "lengths_Å": {"Si79–O102": 1.64, "O105–H103": 0.98, "O70–H106": 1.0, "O102–H103": 1.84, "O105–H106": 1.66, "Si79–O70": 3.47}, "stiff_vibrations_per_cm": [1641, 3123, 3243, 3403, 3537, 3659, 3816, 3837], "bonded_neighbours_Å": {"O70": "H106 1.00, Si72 1.63", "Si79": "O94 1.62, O99 1.63, O96 1.63, O102 1.64", "O102": "H104 0.96, Si79 1.64", "H103": "O105 0.98", "O105": "H107 0.96, H103 0.98", "H106": "O70 1.00"}, "bader_charges_e": {"O70": -1.52, "Si79": 3.22, "O102": -1.48, "H103": 0.69, "O105": -1.31, "H106": 0.72}, "gap_eV": {"r²SCAN+rVV10": 5.74, "HSE06-D3(BJ)": 6.9}, "dipole_e_Å": -0.56}, {"state": "the surface after the step", "is": "a minimum", "lengths_Å": {"O70–H106": 0.96}, "stiff_vibrations_per_cm": [3869], "bonded_neighbours_Å": {"O70": "H106 0.96, Si72 1.62", "H106": "O70 0.96"}, "bader_charges_e": {"O70": -1.47, "H106": 0.67}, "gap_eV": {"r²SCAN+rVV10": 5.67, "HSE06-D3(BJ)": 6.78}, "band_edges_from_the_vacuum_eV": {"r²SCAN+rVV10": {"highest_filled": -7.43, "lowest_empty": -1.77}, "HSE06-D3(BJ)": {"highest_filled": -8.38, "lowest_empty": -1.6}}, "dipole_e_Å": -0.35}, {"state": "the first leaving gas", "is": "a molecule of H₂O", "lengths_Å": {"O105–H103": 0.96}, "stiff_vibrations_per_cm": [1636, 3787, 3891], "bonded_neighbours_Å": {"H103": "O105 0.96", "O105": "H107 0.96, H103 0.96"}, "bader_charges_e": {"H103": 0.63, "O105": -1.25}, "homo_lumo_gap_eV": {"r²SCAN+rVV10": 7.19, "HSE06-D3(BJ)": 7.96}}, {"state": "the second leaving gas", "is": "a molecule of SiH₄O₄", "lengths_Å": {"Si79–O102": 1.63}, "stiff_vibrations_per_cm": [3853, 3854, 3860, 3861], "bonded_neighbours_Å": {"Si79": "O94 1.63, O99 1.63, O102 1.63, O96 1.63", "O102": "H104 0.96, Si79 1.63"}, "bader_charges_e": {"Si79": 3.23, "O102": -1.45}, "homo_lumo_gap_eV": {"r²SCAN+rVV10": 7.2, "HSE06-D3(BJ)": 7.92}}]}, "structures": {"about": "Positions in Å of the reacting groups and the atoms that hold them, with the vacuum along +z. The minima and saddles are r²SCAN+rVV10's. The slab is periodic in its plane, so two bonded atoms may be printed a cell apart.", "the path's start": "O70 8.31 6.26 15.76; Si72 7.21 5.66 14.74; Si79 9.07 7.83 15.74; O94 10.27 7.38 14.70; H95 10.20 6.49 14.35; O96 9.89 9.28 16.20; H98 9.89 9.97 15.52; O99 7.69 8.54 15.16; H101 7.73 9.49 15.00; O102 9.35 7.46 17.50; H103 9.42 6.47 17.81; H104 9.95 8.07 17.94; O105 9.24 4.98 17.93; H106 8.76 4.99 17.08; H107 10.01 4.43 17.80", "the saddle": "O70 8.33 6.20 15.77; Si72 7.20 5.65 14.74; Si79 9.11 7.87 15.81; O94 10.26 7.39 14.73; H95 10.18 6.48 14.40; O96 9.90 9.36 16.16; H98 9.90 10.01 15.44; O99 7.68 8.49 15.23; H101 7.70 9.44 15.06; O102 9.34 7.50 17.49; H103 9.32 6.27 17.89; H104 9.81 8.21 17.95; O105 9.06 5.18 17.83; H106 8.66 5.39 16.85; H107 9.86 4.65 17.73", "the path's end": "O70 9.21 5.28 15.19; Si72 7.66 5.46 14.75; Si79 9.26 8.67 15.96; O94 10.01 7.75 14.84; H95 9.87 6.77 14.96; O96 10.23 9.92 16.37; H98 10.31 10.58 15.66; O99 7.80 9.15 15.44; H101 7.73 10.02 14.99; O102 9.04 7.80 17.33; H103 9.83 6.19 17.75; H104 8.11 7.67 17.57; O105 9.97 5.23 17.70; H106 9.46 5.08 16.13; H107 10.91 5.09 17.85"}, "notes_on_the_results": {"doubts": ["The path's start lies 0.96 eV above the adsorbed complex. No path up to it was converged, so a higher saddle may lie there."]}, "run_times": ["search for the lowest product with the learned potential PET-MAD and D3(BJ), 4 runs (98 to 107 atoms): 430 to 507 s each on 16 vCPUs (AMD EPYC, Intel Xeon).", "relaxations with the learned potential PET-MAD and D3(BJ) (101 atoms): 890 s on 8 vCPUs (AMD EPYC).", "search for the step's paths with the learned potential PET-MAD and D3(BJ) (107 atoms): 5,903 s on 16 vCPUs (Intel Xeon).", "starts for a second search with the learned potential PET-MAD and D3(BJ) (107 atoms): 504 s on 8 vCPUs (AMD EPYC).", "searches for saddles and their ends with a learned potential, and not DFT (107 atoms): 113 s on one shared H100.", "single points on a second search's paths with the learned potential PET-MAD and D3(BJ) (107 atoms): 395 s on 4 vCPUs (Intel Xeon).", "first guesses at the step's saddles with the learned potential PET-MAD and D3(BJ) (104 atoms): 387 s on 16 vCPUs (AMD EPYC).", "relaxations with a learned potential, and not DFT (95 atoms): 24 s on one shared H100.", "checks of the proposed structures with the learned potential PET-MAD and D3(BJ) (104 atoms): 70 s on 8 vCPUs (AMD EPYC).", "search for adsorbed complexes with the learned potential PET-MAD and D3(BJ), 2 runs (107 atoms): 1,049 to 1,071 s each on 16 vCPUs (AMD EPYC, Intel Xeon).", "single points of a molecule or a capped cluster in HSE06-D3(BJ), ωB97M-V, r²SCAN+rVV10, in a triple-zeta basis, in PySCF, 8 runs (3 to 18 atoms): 9 to 111 s each on 8 vCPUs (AMD EPYC).", "CCSD(T) of a molecule or a capped cluster in a triple-zeta basis, with MP2 in a quadruple-zeta one, in PySCF, 5 runs (3 to 12 atoms): 6 to 101 s each on 8 vCPUs (AMD EPYC).", "CCSD(T) of a molecule or a capped cluster in a triple-zeta basis, with MP2 in a quadruple-zeta one, in PySCF, 3 runs (18 atoms): 414 to 565 s each on 16 vCPUs (AMD EPYC, Intel Xeon)."]}